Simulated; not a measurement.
{"formula": "Zn3(VO)2(PO4)4", "space_group": "Fmm2", "property": "refractive index and optical absorption", "method": {"name": "r²SCAN by independent particles, moved to HSE06's gap, without excitons, local fields, phonons or spin–orbit coupling", "program": "dft", "known_error": "In our tests on 54 crystals with direct gaps over 1.2 eV, it missed the refractive index measured below the gap by 3% on average, while Abbe numbers were about a quarter too high, and absorption near the edge was often only half the measured."}, "notes": ["The onsets share the error of HSE06's gap. In our tests on 25 oxides of early transition metals to which it gave 2 to 4 eV, HSE06 missed the measured gap, mostly an edge of absorption, by 0.4 eV on average, and was usually too wide.", "The remaining notes are on the crystal's structure and ground state.", "The gap in r²SCAN is typically 20 to 30% too narrow, by our tests."], "values": {"refractive_index_at_long_wavelengths": 1.81, "electronic_permittivity": 3.26, "refractive_index_at_589_nm": 1.87, "refractive_index_at_589_nm_by_polarisation": {"along a": 1.86, "along b": 1.92, "along c": 1.82}, "birefringence_at_long_wavelengths": 0.057, "birefringence_at_589_nm": 0.098, "abbe_number": 15, "onset_of_direct_absorption_at_1_per_μm_eV": 3.15, "onset_above_band_gap_eV": 0.05, "onset_of_direct_absorption_at_10_per_μm_eV": 3.5, "direct_absorption_at_589_nm_per_μm": 0, "efficiency_of_an_ideal_solar_cell_0.5_μm_thick_by_direct_absorption_percent": 2.9}, "structure": {"cell": {"a": 12.156, "b": 12.318, "c": 9.282}, "sites": [["Zn", "4a", 0, 0, 0], ["Zn", "8c", 0, 0.119, 0.3936], ["V", "8b", 0.25, 0.25, 0.2121], ["P", "8c", 0, 0.1889, 0.7412], ["P", "8d", 0.1953, 0, 0.2383], ["O", "8b", 0.25, 0.25, 0.0437], ["O", "8c", 0, 0.1161, 0.8673], ["O", "8c", 0, 0.1416, 0.5935], ["O", "8d", 0.1109, 0, 0.3637], ["O", "8d", 0.1398, 0, 0.0939], ["O", "16e", 0.0985, 0.2274, 0.2623], ["O", "16e", 0.2318, 0.1027, 0.7586]], "relaxed_in": "r²SCAN", "starting_structure": "a calculated one from the Alexandria database"}, "ground_state": {"method": "r²SCAN", "program": "dft", "energy_above_hull_meV_per_atom": 48, "magnetic_order": "none"}, "notes_on_the_results": {"notes": ["Every transition is moved up by 1.37 eV, which makes the least direct gap 3.15 eV, as in HSE06. The band gap in HSE06 is 3.10 eV, and without phonons nothing is absorbed between the two.", "The transition across r²SCAN's least direct gap, at Γ, is weak: its Kane energy 2|p|²/m is 0.06 eV, as a mean over polarisations (0.19 along a, 0.00 along b and 0.00 along c). No transition at that point up to 3.0 eV higher has a mean Kane energy of 1 eV.", "Some polarisation reaches 1 per μm at 3.15 eV, and at 3.35 eV all of them do, a spread of 0.21 eV. By axis, it is first reached at 3.15 eV along a, 3.27 eV along b and 3.35 eV along c.", "Up to 10 eV, the mean ε₂, smoothed by 0.1 eV, has 7 peaks, of which the lowest in energy and the most prominent are 1.5 at 3.6 eV, 2.0 at 4.0 eV, 2.6 at 6.7 eV and 2.5 at 8.3 eV.", "Sunlight (AM1.5G) offers 1.3 mA/cm² above the band gap of 3.10 eV, of which a film 500 nm thick on a mirror, with no reflection at its front, absorbs 1.1. With only the radiative loss of a perfect absorber with that gap, a film's efficiency would be 2.9%."]}, "run_times": {"this_property": ["HSE06 single point with band energies (27 atoms, 3×3×3 k-mesh, bands at 4 k-points): 36 s on 16 vCPUs (AMD EPYC).", "r²SCAN single point with independent-particle optics (27 atoms, 4×4×4 k-mesh, 182 bands, k·p interpolation between the k-points): 1.8 min on 4 vCPUs (AMD EPYC).", "r²SCAN single point with independent-particle optics (27 atoms, 4×4×4 k-mesh, 1 k-point for the optics, 48 empty bands): 52 s on 4 vCPUs (AMD EPYC).", "Together these used 20 vCPU-minutes."]}}